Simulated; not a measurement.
{"formula": "TiCl2", "space_group": "P-3m1", "property": "relaxed structure and ground state", "method": {"name": "MS2", "program": "VASP 6.6.1", "in_general": "The crystal is relaxed with density functional theory in VASP, a plane-wave PAW code, using MS2, a meta-GGA functional, with spin. DFT starts from a learned potential's guess (PET-MAD or PET-OMat) where that lies near the starting structure, and from the starting structure too where the guess goes far. A few collinear magnetic orders are tried wherever a moment survives, and the relaxation keeps the starting symmetry unless such an order lowers it. All this is at 0 K, for perfectly ordered crystals, without zero-point energy, spin–orbit coupling, a Hubbard U or long-range dispersion forces. VASP gives the energies, forces and stresses, and our own optimiser moves the atoms and the cell, with the stress corrected for the finite cutoff. In our tests, runs on one structure settled in states up to 0.17 eV per atom apart, and volumes were up to 8% too small."}, "caution": "Some of these results are doubtful; see the notes after them.", "values": {"volume_Å3_per_atom": 24.37, "density_g_per_cm3": 2.7, "formation_energy_eV_per_atom": -1.71, "band_gap_eV": 1.27, "least_direct_gap_eV": 1.46, "magnetic_order": "antiferromagnetic", "net_spin_moment_μB_per_formula_unit": 0.0, "largest_atomic_spin_moment_μB": 1.49}, "structure": {"cell": {"a": 3.663, "c": 6.29}, "sites": [["Ti", "1a", 0, 0, 0], ["Cl", "2d", "1/3", "2/3", 0.2237]], "relaxed_in": "MS2", "starting_structure": "a calculated one from the Materials Project", "before_relaxation": {"space_group": "P-3m1", "cell": {"a": 3.527, "c": 6.824}, "sites": [["Ti", "1a", 0, 0, 0], ["Cl", "2d", "1/3", "2/3", 0.2195]]}}, "measured": ["Measured at an unlisted temperature: a = 3.561 Å and c = 5.875 Å (Wyckoff, Crystal Structures, volume 1, 1963; COD 9009121). The relaxed volume is 13.3% larger. Only the cell is compared, since that entry's coordinates are uncertain."], "notes_on_the_results": {"notes": ["Relaxed TiCl₂: space group P-3m1, 3 atoms in the primitive cell, 24.37 Å³ per atom, 2.70 g/cm³", "Neighbours: Ti has 6 Cl at 2.54 Å [TiCl₆ octahedron]. Cl has 3 Ti at 2.54 Å. The shortest Ti–Ti distance is 3.66 Å.", "The strongest bonds, judged by their lengths, form layers, and the shortest contact between those is Cl–Cl at 4.07 Å.", "DFT ends in this structure both from the starting structure and from a learned potential's guess.", "Formation energy: −1.710 eV per atom, from hcp Ti (space group P6_3/mmc) and Cl₂ molecules.", "Magnetism: undecided, since the states that were compared may fill their orbitals differently. The results here are for the one that ends lowest, which is antiferromagnetic, with no net moment. Spins are opposed in 2/3 of the Ti–Ti pairs at 3.66 Å. The spins form alternating (100) layers, 3.2 Å apart. The moments within atomic spheres, whose radii are about 0.4 of each atom's shortest bond and so grow with it, are Ti ±1.49 μB.", "This is the lowest state found from 11 collinear starts. On the structure relaxed from parallel spins, rougher runs with fewer k-points give the states these energies in meV per Ti, by the share of Ti–Ti pairs that are opposed: this order (2/3 at 3.72 Å, none at 6.27 Å and 2/3 at 6.45 Å), −41; 2/3 at 3.72 Å, all at 6.27 Å and 2/3 at 6.45 Å, −40; 2/3 at 3.72 Å, all at 6.27 Å and 1/3 at 6.45 Å, −37; 2/3 at 3.72 Å, none at 6.27 Å and 1/3 at 6.45 Å, −37; parallel, 0. With each relaxed and with the full k-points, this state lies 47 meV per Ti below parallel spins. The list leaves out further states, from −0.3 up.", "This order drops a symmetry axis through the Ti ions, whose partly filled d level can then take a filling of its orbitals that parallel spins may have missed. So its difference from parallel spins may not be a coupling of the spins and isn't counted as one, and the order is in doubt.", "This order strains the crystal by up to 0.5% and shifts atoms by up to 0.01 Å, which is averaged out in the structure above.", "Band gap (MS2): 1.27 eV, indirect. The least direct gap is 1.46 eV. That is in the zone of the magnetic cell, which is twice as large as the crystal's primitive cell and folds its bands."], "on_the_method": {"caveats": ["This order drops a symmetry axis through the Ti ions, whose partly filled d level can then take a filling of its orbitals that parallel spins may have missed. So its difference from parallel spins may not be a coupling of the spins and isn't counted as one, and the order is in doubt."]}}, "run_times": {"this_calculation": ["VASP, MS2 single point, 18 runs (light settings): from 20 s (3 atoms, 75 k-points) to 24 min (6 atoms, 128 k-points, spin-polarised) on 4 vCPUs, summing to 82 min.", "The learned potential PET-OMat, finite-difference Hessian to precondition DFT's relaxation, 9 runs: from 5 s (3 atoms) to 13 s (6 atoms) on 4 vCPUs (AMD EPYC), summing to 96 s.", "VASP, MS2 relaxation, 5 runs (3 atoms, spin-polarised): from 2.0 min (75 k-points, 3 steps) to 32 min (405 k-points, 17 steps) on 4 vCPUs (AMD EPYC), summing to 64 min.", "VASP, MS2 relaxation, 4 runs (6 atoms, spin-polarised): from 4.0 min (64 k-points, 3 steps) to 13 min (64 k-points, 10 steps) on 16 vCPUs, summing to 28 min.", "VASP, MS2 single point with band energies (6 atoms, 128 k-points, bands at 190 k-points, spin-polarised): 5.9 min on 16 vCPUs (AMD EPYC).", "Together these used 19 vCPU-hours."]}}